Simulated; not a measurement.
{"formula": "Cs3LaAc2S6", "space_group": "C2/m", "property": "refractive index and optical absorption", "method": {"name": "r²SCAN+rVV10 by independent particles, moved to HSE06's gap, without excitons, local fields, phonons or spin–orbit coupling", "program": "dft", "known_error": "In our tests on 54 crystals with direct gaps over 1.2 eV, it missed the refractive index measured below the gap by 3% on average, while Abbe numbers were about a quarter too high, and absorption near the edge was often only half the measured."}, "notes": ["r²SCAN+rVV10 misplaces the f levels of La, so the transitions from or to them are unreliable.", "The onsets share the error of HSE06's gap. In our tests on 150 semiconductors to which it gave 1 to 4 eV, HSE06 missed the measured gap by 0.3 eV on average, and was up to about 1 eV too narrow in ionic ones.", "Coordinates of k are in the reciprocal axes of the conventional cell.", "The remaining notes are on the crystal's structure and ground state.", "The gap in r²SCAN+rVV10 is typically 20 to 30% too narrow, by our tests."], "caution": "Some of these results are doubtful; see the notes after them.", "values": {"refractive_index_at_long_wavelengths": 2.09, "electronic_permittivity": 4.37, "refractive_index_at_589_nm": 2.18, "refractive_index_at_589_nm_by_polarisation": {"perpendicular to the ab plane": 2.12, "along a": 2.21, "along b": 2.21}, "birefringence_at_long_wavelengths": 0.068, "birefringence_at_589_nm": 0.084, "abbe_number": 16, "onset_of_direct_absorption_at_1_per_μm_eV": 3.6, "onset_above_band_gap_eV": 0.11, "onset_of_direct_absorption_at_10_per_μm_eV": 3.84, "direct_absorption_at_589_nm_per_μm": 0, "efficiency_of_an_ideal_solar_cell_0.5_μm_thick_by_direct_absorption_percent": 0.9}, "structure": {"cell": {"a": 7.63, "b": 13.215, "c": 8.443, "beta": 107.55}, "sites": [["Cs", "2a", 0, 0, 0], ["Cs", "4g", 0, 0.3326, 0], ["La", "2d", 0, 0.5, 0.5], ["Ac", "4h", 0, 0.1666, 0.5], ["S", "4i", 0.2386, 0, 0.6931], ["S", "8j", 0.2272, 0.3371, 0.6927]], "relaxed_in": "r²SCAN+rVV10", "starting_structure": "a calculated one from the Alexandria database"}, "ground_state": {"method": "r²SCAN+rVV10", "program": "dft", "energy_above_hull_meV_per_atom": 3, "magnetic_order": "none"}, "notes_on_the_results": {"notes": ["Every transition is moved up by 0.61 eV, which makes the least direct gap 3.56 eV, as in HSE06. The band gap in HSE06 is 3.49 eV, and without phonons nothing is absorbed between the two.", "The transition across r²SCAN+rVV10's least direct gap, at a point near k = (0.52, 0.35, −0.5), is weak: its Kane energy 2|p|²/m is 0.01 eV, as a mean over polarisations. The first transition at that point whose mean Kane energy is 1 eV or more lies 0.08 eV higher.", "The polarisations' onsets lie close together: their spread, from where one reaches 1 per μm to where all do, is 0.01 eV.", "Up to 11 eV, the mean ε₂, smoothed by 0.1 eV, has peaks of 3.6 at 4.7 eV, 4.4 at 5.2 eV and 6.8 at 7.7 eV.", "Spin–orbit coupling, which is left out, narrows the least direct gap by 0.09 eV, and may move the onsets by as much."]}, "run_times": {"this_property": ["HSE06 single point with band energies (12 atoms, 3×3×3 k-mesh, bands at 8 k-points): 40 s on 32 vCPUs (Intel Xeon).", "r²SCAN+rVV10 single point with independent-particle optics, 2 runs (12 atoms, 45 k-points): 33 s (1 k-point for the optics, 65 empty bands) and 8.0 min (106 empty bands, k·p interpolation between the k-points) on 4 vCPUs (AMD EPYC).", "Together these used 56 vCPU-minutes."]}}